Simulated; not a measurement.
{"formula": "Hg2TeS", "space_group": "I-42d", "property": "orbital make-up of the electronic states", "method": {"name": "r²SCAN+rVV10, with Löwdin's projections of the states", "program": "our DFT code", "known_error": "In our tests on 61 crystals, our DFT code and VASP agreed within 0.05 eV on a centre and 1 point on a share nine times in ten, but another choice of orbitals often changes a share by 10 to 60% of itself, and typically moves a centre by 0.1 eV, or by 0.3 for an early metal's d and 0.7 for a metal's p."}, "notes": ["Our DFT code projects the states on free atoms' orbitals, made orthogonal by Löwdin's method, and our own script averages over energy, so counts and shares are approximate.", "A shell's centre is the mean energy of the middle 80% of its filled states, over all its element's atoms, and its marks are the means around their 10% and 90% points. Its count includes its share of the bonds, so a formally empty shell has one too.", "Energies are from the Fermi level, and states are counted down to −17 eV. A shell may have gaps between its marks, so its centre is a mean and needn't be a level. Weight in a distant band can pull a mark far out, and the centre too.", "Densities of states are of both spins, and are converged to about 5%, except beside narrow peaks and in dips. Those at the Fermi level are averaged over about 0.1 eV, so beside a steep edge they take in its tail.", "The rest of the states lies in shells that aren't named, such as most elements' outer s, or in no orbital, as between the atoms. Most metals' empty p shells aren't projected on, so their neighbours' counts and shares take in part of that weight.", "These states are calculated without spin–orbit coupling, which would split Hg 5d and Te 5p."], "caution": "The crystal's structure or ground state is in some doubt; see the notes after the results.", "structure": {"cell": {"a": 6.211, "c": 12.378}, "sites": [["Hg", "8d", 0.2844, 0.25, 0.125], ["Te", "4a", 0, 0, 0], ["S", "4b", 0, 0, 0.5]], "relaxed_in": "r²SCAN+rVV10", "starting_structure": "a calculated one from the Alexandria database"}, "values": {"filled_shells": {"Hg 5d": {"electrons_per_atom": 10.0, "centre_eV": -6.86, "lower_mark_eV": -7.3, "upper_mark_eV": -5.6}, "Te 5s": {"electrons_per_atom": 1.9, "centre_eV": -11.19, "lower_mark_eV": -11.6, "upper_mark_eV": -6.7}, "Te 5p": {"electrons_per_atom": 4.8, "centre_eV": -2.29, "lower_mark_eV": -6.1, "upper_mark_eV": -0.7}, "S 3p": {"electrons_per_atom": 5.0, "centre_eV": -3.12, "lower_mark_eV": -7.0, "upper_mark_eV": -1.1}}, "states_at_the_fermi_level_per_eV_per_atom": 0.004, "mean_states_per_eV_per_atom_in_ranges_from_the_fermi_level": {"−1.5 to 0 eV": 0.55, "−0.3 to 0 eV": 0.11, "0 to 0.3 eV": 0.001, "0 to 1.5 eV": 0.049}, "shares_at_the_fermi_level_percent": {"Te 5p": 54, "S 3p": 33, "Hg 5d": 11, "the rest": 2}, "states_at_the_fermi_level_per_eV_per_atom_of_its_element": {"Hg 5d": 0.001, "Te 5s": 0.0, "Te 5p": 0.009, "S 3p": 0.006}}, "ground_state": {"method": "r²SCAN+rVV10", "program": "our DFT code", "energy_above_hull_meV_per_atom": 35, "magnetic_order": "none"}, "notes_on_the_results": {"notes": ["Within 1.5 eV of the Fermi level the density of states, per eV and atom and averaged over about 0.1 eV, is highest (1.03) at the lower end of that range. Unaveraged, it is under 0.002, as in a gap or a very light band, from about −0.03 to +0.23 eV.", "The remaining notes are on the crystal's structure and ground state.", "Learned potentials relaxed some other structures of this formula and put them higher, and DFT didn't calculate them, so one may still be lower.", "The ground state's bands, in r²SCAN+rVV10, touch or overlap only slightly, and that functional can close a real gap."]}, "run_times": {"this_property": ["Our DFT code, r²SCAN+rVV10 single point with density of states (8 atoms, 7×7×7 k-mesh, 12×12×12 k-mesh for the density of states): 34 s on 16 vCPUs (AMD EPYC)."]}}